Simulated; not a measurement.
{"formula": "Na2ReF7", "space_group": "C2/c", "property": "altermagnetism and spin splitting", "method": {"name": "r²SCAN", "program": "dft", "known_error": "Its classing of a given order agreed with a second analysis for all 137 antiferromagnets in our tests, so it is as sure as the calculated order and structure."}, "notes": ["The values leave out spin–orbit coupling.", "The remaining notes are on the crystal's structure and ground state.", "With spin–orbit coupling a gap in r²SCAN is usually too narrow, so it needn't be nearer the real one than the gap without.", "The magnetic orders were compared without spin–orbit coupling, which is strong on Re, and can change which is lowest.", "r²SCAN can choose the wrong magnetic order, or give one to a crystal that really has none."], "caution": "The crystal's structure or ground state is in some doubt; see the notes after the results.", "values": {"is_altermagnet": false, "largest_spin_moment_within_a_sphere_μB": 0.98}, "structure": {"cell": {"a": 12.469, "b": 6.135, "c": 8.615, "beta": 128.01}, "sites": [["Na", "8f", 0.1927, 0.0806, 0.2887], ["Re", "4e", 0, 0.6261, 0.25], ["F", "4e", 0, 0.9428, 0.25], ["F", "8f", 0.0872, 0.3272, 0.027], ["F", "8f", 0.1192, 0.3723, 0.3766], ["F", "8f", 0.1627, 0.2995, 0.7774]], "relaxed_in": "r²SCAN", "starting_structure": "a calculated one from the Alexandria database"}, "ground_state": {"method": "r²SCAN", "program": "dft", "energy_above_hull_meV_per_atom": 2, "magnetic_order": "antiferromagnetic"}, "notes_on_the_results": {"notes": ["In the calculated order, spins are opposed in all of the Re–Re pairs at 4.58 Å and in all at 5.16 Å. The real crystal's pattern can be another.", "It isn't an altermagnet, since an inversion takes one spin's atoms to the other's, which makes the two spins' bands the same at every k-point. None of the orders that were searched is one.", "The remaining notes are on the crystal's structure and ground state.", "Without a U, the gap in r²SCAN of a compound with moments on an open d shell can be several times too narrow."]}}